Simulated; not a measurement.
{"formula": "SiC", "space_group": "R3m", "property": "point defect", "of": {"defect": "C vacancy", "site": ["C", "3a", 0, 0, 0.3167]}, "method": {"name": "DD-RSH-CAM supercell at one k-point, with the atoms held where r²SCAN left them after a search in PBEsol, and corrected for its size", "program": "VASP 6.6.1, with our DFT code for the band gap and the permittivities, and pydefect 0.10.1 for the correction", "known_error": "Seven anion vacancies' levels were 0.2 eV from measured ones on average."}, "notes": ["The remaining notes are on the crystal's structure and ground state.", "The gap in r²SCAN is typically 20 to 30% too narrow, by our tests."], "caution": "Some of these results are doubtful; see the notes after them.", "values": {"host_band_gap_eV": 3.08, "stable_charges": [2, 1, 0, -1, -2], "transition_levels": [{"charges": "+2/+1", "above_valence_band_eV": 1.8, "below_conduction_band_eV": 1.27}, {"charges": "+1/0", "above_valence_band_eV": 1.92, "below_conduction_band_eV": 1.15}, {"charges": "0/-1", "above_valence_band_eV": 2.98, "below_conduction_band_eV": 0.09}, {"charges": "-1/-2", "above_valence_band_eV": 3.05, "below_conduction_band_eV": 0.02}]}, "structure": {"cell": {"a": 3.078, "c": 37.775}, "sites": [["Si", "3a", 0, 0, 0], ["Si", "3a", 0, 0, 0.1334], ["Si", "3a", 0, 0, 0.2668], ["Si", "3a", 0, 0, 0.5334], ["Si", "3a", 0, 0, 0.7334], ["C", "3a", 0, 0, 0.05], ["C", "3a", 0, 0, 0.1833], ["C", "3a", 0, 0, 0.3167], ["C", "3a", 0, 0, 0.5835], ["C", "3a", 0, 0, 0.7835]], "relaxed_in": "r²SCAN", "starting_structure": "a calculated one from the Materials Project"}, "ground_state": {"method": "r²SCAN", "program": "our DFT code", "energy_above_hull_meV_per_atom": 0, "magnetic_order": "none"}, "notes_on_the_results": {"notes": ["Charges from +4 to −2 were calculated, in a supercell of 120 atoms whose images lie 10.7 Å apart. There, at one mean-value k-point, away from Γ, VASP relaxed 20 defect structures with PBEsol, and then, with r²SCAN, the best at each charge that the defect held. A relaxation stops, often at its first step in the second functional, once it is predicted to gain under 4 meV more in the first or 8 meV in the second, and that gain is counted. One that runs out of steps may have up to 50 meV left. The size correction (after Kumagai and Oba) uses a static permittivity of 9.8 to 10.3 by axis. Of three sites it is on the one that is lowest at a charge of +4, by 0.04 and 0.15 eV in PBEsol. Its other charges were started only there, and on another site its levels may differ. Of the five sites that C has, only three were calculated.", "VASP then ran DD-RSH-CAM on five of the defect's structures and on the perfect cell, with the atoms held. Those are the states that were stable in r²SCAN or might become so, and the hybrid hasn't tested any other charge. The valence-band top is the perfect cell's highest level, moved by r²SCAN's step from its k-point to the true top, and the gap of 3.1 eV is DD-RSH-CAM's by our DFT code. DD-RSH-CAM's share of exact exchange falls from 100% at short range to 15% at long range, which is the inverse of the crystal's electronic permittivity, and is half way between at 0.3 Å.", "As the Fermi level rises through the gap, the defect's charge goes from +2 to +1, then 0, then −1, then −2. (+2/+1) lies 1.80 eV above the valence-band top and 1.27 eV below the conduction-band bottom. (+1/0) lies 1.92 eV above the valence-band top and 1.15 eV below the conduction-band bottom. (0/−1) lies 2.98 eV above the valence-band top and 0.09 eV below the conduction-band bottom. (−1/−2) lies 3.05 eV above the valence-band top and 0.02 eV below the conduction-band bottom.", "Counting from the valence-band top, the study from r²SCAN's energies, in HSE06's gap of 2.9 eV, has (+2/+1) at 1.67 eV; (+1/0) at 1.90 eV; (0/−1) at 2.85 eV. That puts (+2/+1) 1.19 eV, (+1/0) 0.95 eV and (0/−1) 0.00 eV below HSE06's conduction-band bottom.", "At a charge of +2, its 4 nearest Si (at first 1.89 Å away) move about 0.15 Å outwards. At a charge of +1, with one unpaired electron and 54% of the atoms' spin on four Si, its 4 nearest Si (at first 1.89 Å away) move about 0.05 Å outwards. At a charge of 0, its 4 nearest Si (at first 1.89 Å away) move about 0.05 Å inwards. At a charge of −1, with one unpaired electron and 53% of the atoms' spin on two Si, its 4 nearest Si (at first 1.89 Å away) move about 0.1 Å inwards. At a charge of −2, its 4 nearest Si (at first 1.89 Å away) move by up to 0.6 Å inwards.", "That near the conduction-band bottom, and at so high a charge, (−1/−2) may not lie in the gap at all, given the error of the correction for the cell's size.", "The charges +1 and −1 are stable by 0.06 eV at most, which is within this method's error, so they may not all be stable.", "The remaining notes are on the crystal's structure and ground state.", "Another structure of this formula is level with the crystal within the error of its estimate. The estimate rests on a stored DFT result in VASP's r²SCAN, shifted by a fit to the scale of our DFT code's r²SCAN. Only the shift depends on a structure that a learned potential relaxed."]}, "run_times": {"this_property": ["Our DFT code, r²SCAN DFPT permittivity and Born charges with their ground state (10 atoms, 121 k-points, 256-point k-mesh for the density and further k-points of its own for the field's response): 13 s on 16 vCPUs (AMD EPYC).", "Our DFT code, RPA@r²SCAN dielectric matrix at one q-point with its ground state (10 atoms, 16 k-points, 927 empty bands, 150 eV screening cutoff): 15 s on 16 vCPUs (AMD EPYC).", "Our DFT code, DD-RSH-CAM single point (10 atoms, 121 k-points): 3.4 min on 16 vCPUs (AMD EPYC).", "Our DFT code, DD-RSH-CAM's screened stand-in single point with band energies (10 atoms, 121 k-points, bands at 2 k-points): 3.7 min on 16 vCPUs (AMD EPYC).", "Our DFT code, r²SCAN single point (10 atoms, 121 k-points): 5 s on 4 vCPUs (AMD EPYC).", "Our DFT code, HSE06 single point with band energies (10 atoms, 121 k-points, bands at 2 k-points): 2.6 min on 16 vCPUs (AMD EPYC).", "Our DFT code, r²SCAN single point with band energies (10 atoms, 200 k-points, bands at 4 k-points): 7 s on 4 vCPUs (AMD EPYC).", "Our DFT code, r²SCAN DFPT Γ-point phonons, permittivity and Born charges with their ground state (10 atoms, 121 k-points, 256-point k-mesh for the density and further k-points of its own for the field's response): 18 s on 16 vCPUs (AMD EPYC).", "pydefect, finite-size charge corrections, 25 runs: 1 to 3 s each on 4 vCPUs, summing to 50 s.", "Its runs, timed or not, include those on the perfect crystal, and the semilocal search for the defect's structures."]}}